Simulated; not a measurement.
{"material": "AlN with Y on 16.7% of the cation sites, as a (0001) film at -1% biaxial strain", "wanted": "its permittivity, stiffness and piezoelectric constants", "series": ["AlN with 8 X on cation sites, in a cell of 48 formula units, as a film at -1% strain: the element X changes", "AlN with n Y on cation sites, in a cell of 48 formula units, as a film at -1% strain: the number n changes", "AlN with 8 Y on cation sites, in a cell of 48 formula units, as a film: the strain changes", "Wurtzites with 8 Y on cation sites, in a cell of 48 formula units, as a film at -1% strain: the host changes"], "method": "Plane-wave PAW DFT in our DFT code, at 0 K, in a neutral periodic cell of 48 formula units, Al40Y8N48, with a smooth cutoff centred at 570 eV (510 in HSE06). Structures were searched with the learned potential PET-MAD, and relaxed on the forces of r²SCAN+rVV10. The cations are in one fixed quasi-random arrangement. The film is a bulk cell with no surfaces, whose plane is held at this strain from the same composition's stress-free wurtzite phase (positive is tensile). Its height is free. Values in r²SCAN, PBEsol and LDA are each relaxed again in that functional, on its own lattice. Gaps are between the last filled and the first empty level on four k-points that include Γ, after a search for lower electronic states, and HSE06's are on the r²SCAN+rVV10 structures. Optical permittivities and Born charges are by perturbation theory, on k-points that our DFT code refines. The ions' harmonic response, the stiffness and the Berry phases are by finite differences on the k-point (¼, ¼, ¼).", "definitions": "Permittivities are relative and at fixed strain, stiffnesses are at fixed field, and piezoelectric constants are the proper ones. All are those of one domain, with no part from moving walls, hopping defects or a change of phase. Axis 3 is c, from a cation to the anion that it bonds along c, and the tensors are averaged about it. d33f = e33/C33 and e31f = e31 − e33·C13/C33 are a clamped film's, kt² = e33²/(e33² + ε₀·ε33·C33), and the sound speed is the longitudinal one at open circuit. Stiffnesses are the slopes of the stress in the strained state, and C13 is that of σ3. The effective polar frequency is that at which one vibration with all the Born charges' strength would give the ions' part of the permittivity. The shifts are means along axis 3, for a field or a strain along it, and linearity is tested only there. Coordinations are Hoppe's effective ones.", "known_errors": ["Mean errors of r²SCAN+rVV10 against measurements at room temperature, with marks that were set beforehand: undoped wurtzites' stiffness, 5% on 15 values (mark 10%); undoped wurtzites' piezoelectric constants, 17% on 6 values (mark 20%); undoped wurtzites' static permittivity, 8% on 5 values (mark 15%); AlScN's stiffness, 5% on 14 values (mark 10%) and 8% on 6 changes with doping (mark 50%); AlScN's piezoelectric constants e, 10% on 11 values (mark 20%) and 22% on 2 changes with doping (mark 50%); AlScN's piezoelectric constants d, 13% on 7 values (mark 30%); d33 in wurtzite alloys other than AlScN, 57% on 4 values (mark 30%), which misses; their gain in d33, 37% on 6 changes with doping (mark 50%); AlN alloys' coupling, 36% on 7 values (mark 30%) and 65% on 2 changes with doping (mark 50%), which misses; AlN alloys' sound speed, 6% on 5 values (mark 7%) and 20% on 3 changes with doping (mark 50%); AlN alloys' static permittivity, 19% on 8 values (mark 20%); wurtzites' optical permittivity, 12% on 11 values (mark 10%) and 37% on 5 changes with doping (mark 50%), which misses.", "For AlN and its alloys alone, the sizes were off by these amounts: static permittivity −35 to +15% (9 values); constants e −13 to +24% (14 values); constants d −22 to +28% (9 values); coupling −4 to +94% (7 values); stiffness −16 to +14% (19 values); optical permittivity −6 to −3% (3 values).", "Most alloys' measured values are films' or resonators', and laboratories differ by up to about half, so that error may not all be the method's. Strained films, GaN's piezoelectric constants and hosts other than AlN, GaN and ZnO weren't checked against measurements.", "Against denser k-meshes, in three alloys, the semilocal permittivities, stiffnesses and e33 moved by 0.2% at most, and the shears' e by under 2%.", "In 8 polar cells VASP, along our DFT code's patterns of shifts, differed on average by 12.6% in the ions' part of ε33, 1.2% in e33 and 0.3% in C33.", "In 12 nitride alloys, the standard deviation between two or three quasi-random arrangements was 0 to 8% in e33, 1 to 12% in d33f and 0 to 5% in ε33."], "phases": {"wurtzite": {"static_permittivity_33": {"r²SCAN+rVV10": 11.05, "r²SCAN": 11.11, "PBEsol": 11.76, "LDA": 11.48}, "static_permittivity_11": {"r²SCAN+rVV10": 9.05, "r²SCAN": 9.06, "PBEsol": 9.58, "LDA": 9.4}, "optical_permittivity_33": {"r²SCAN+rVV10": 4.86, "r²SCAN": 4.84, "PBEsol": 5.31, "LDA": 5.23}, "optical_permittivity_11": {"r²SCAN+rVV10": 4.71, "r²SCAN": 4.69, "PBEsol": 5.14, "LDA": 5.06}, "e33_C_per_m2": {"r²SCAN+rVV10": 1.59, "r²SCAN": 1.54, "PBEsol": 1.68, "LDA": 1.75}, "e31_C_per_m2": {"r²SCAN+rVV10": -0.79, "r²SCAN": -0.77, "PBEsol": -0.81, "LDA": -0.85}, "e15_C_per_m2": {"r²SCAN+rVV10": -0.48, "r²SCAN": -0.46, "PBEsol": -0.49, "LDA": -0.52}, "d33f_pm_per_V": {"r²SCAN+rVV10": 5.13, "r²SCAN": 4.98, "PBEsol": 5.9, "LDA": 5.89}, "e31f_C_per_m2": {"r²SCAN+rVV10": -1.42, "r²SCAN": -1.36, "PBEsol": -1.52, "LDA": -1.6}, "thickness_coupling_kt2_percent": {"r²SCAN+rVV10": 7.7, "r²SCAN": 7.2, "PBEsol": 8.7, "LDA": 9.2}, "C33_GPa": {"r²SCAN+rVV10": 309, "r²SCAN": 309, "PBEsol": 284, "LDA": 297}, "C11_GPa": {"r²SCAN+rVV10": 328, "r²SCAN": 328, "PBEsol": 307, "LDA": 321}, "C12_GPa": {"r²SCAN+rVV10": 150, "r²SCAN": 147, "PBEsol": 145, "LDA": 153}, "C13_GPa": {"r²SCAN+rVV10": 122, "r²SCAN": 120, "PBEsol": 121, "LDA": 128}, "C44_GPa": {"r²SCAN+rVV10": 90, "r²SCAN": 91, "PBEsol": 83, "LDA": 86}, "sound_speed_along_c_km_per_s": {"r²SCAN+rVV10": 9.42, "r²SCAN": 9.41, "PBEsol": 9.1, "LDA": 9.22}, "gap_eV": {"r²SCAN+rVV10": 3.91, "r²SCAN": 3.94, "PBEsol": 3.28, "LDA": 3.46, "HSE06": 4.68}, "lattice_constants_A": {"r²SCAN+rVV10": [3.192, 5.116], "r²SCAN": [3.196, 5.124], "PBEsol": [3.198, 5.116], "LDA": [3.174, 5.074]}, "what_explains_them_in_r²SCAN+rVV10": {"c_over_a": 1.603, "mean_u": 0.383, "least_and_most_buckling_of_a_column_A": [0.22, 0.72], "volume_per_cation_site_A3": 22.57, "density_g_per_cm3": 3.776, "by_element": {"Al": {"coordination": 4.0, "bond_A": 1.899, "bader_charge_e": 2.49, "born_charge_11_33_e": [2.57, 2.69], "shift_against_N_pm_per_MV_per_cm": 0.24, "shift_against_N_pm_per_percent_of_strain": 0.77}, "Y": {"coordination": 4.0, "bond_A": 2.198, "bader_charge_e": 1.97, "born_charge_11_33_e": [3.24, 3.39], "shift_against_N_pm_per_MV_per_cm": 0.43, "shift_against_N_pm_per_percent_of_strain": 2.42}, "N": {"coordination": 3.7, "bond_A": 1.915, "bader_charge_e": -2.4, "born_charge_11_33_e": [-2.68, -2.81]}}, "mean_stress_in_the_plane_GPa": -3.7, "effective_polar_frequency_11_33_per_cm": [610, 533], "ions'_part_of_the_permittivity_33": {"linear": 6.2, "between fields of ±1 MV/cm": 6.19}, "with_the_ions_clamped": {"e33_C_per_m2": -0.55, "C33_GPa": 422}, "ions'_part_of_e33_C_per_m2": {"linear": 2.14, "between strains of ±0.5%": 2.14}}}}, "changes": {"from": "AlN with Y on 16.7% of the cation sites, as a (0001) film at 0% biaxial strain", "the wurtzite phase's static permittivity along c": {"r²SCAN+rVV10": -0.3, "r²SCAN": -0.29, "PBEsol": -0.36, "LDA": -0.35, "methods_agree_on_the_sign": "yes"}, "the wurtzite phase's e33, in C/m²": {"r²SCAN+rVV10": -0.2, "r²SCAN": -0.2, "PBEsol": -0.23, "LDA": -0.23, "methods_agree_on_the_sign": "yes"}, "the wurtzite phase's d33 with its plane clamped, in pm/V": {"r²SCAN+rVV10": -1.02, "r²SCAN": -1.0, "PBEsol": -1.28, "LDA": -1.24, "methods_agree_on_the_sign": "yes"}, "the wurtzite phase's thickness coupling kt², in %": {"r²SCAN+rVV10": -2.2, "r²SCAN": -2.1, "PBEsol": -2.6, "LDA": -2.7, "methods_agree_on_the_sign": "yes"}, "the wurtzite phase's C33, in GPa": {"r²SCAN+rVV10": 18, "r²SCAN": 18, "PBEsol": 19, "LDA": 19, "methods_agree_on_the_sign": "yes"}}, "r²SCAN+rVV10_structure_of_the_wurtzite_phase": {"cell_A": [[9.575, 0.0, 0.0], [0.0, 11.056, 0.0], [0.0, 0.0, 10.231]], "fractional_positions": {"Al": "0.0028 0.0004 0.9989; 0.1618 0.2471 0.9972; 0.9967 0.1615 0.2462; 0.1617 0.4083 0.2446; 0.9922 0.9999 0.4998; 0.1532 0.2513 0.4961; 0.9963 0.1658 0.7487; 0.1612 0.4082 0.7537; 0.0092 0.5048 0.9944; 0.1580 0.7554 0.0037; 0.0041 0.6759 0.2480; 0.1568 0.9256 0.2465; 0.9939 0.5003 0.5085; 0.1524 0.7578 0.5014; 0.9950 0.6685 0.7499; 0.1551 0.9213 0.7547; 0.3278 0.9993 0.0007; 0.4988 0.2520 0.0067; 0.3284 0.1753 0.2438; 0.5100 0.4008 0.2486; 0.5067 0.2442 0.4920; 0.3276 0.1579 0.7527; 0.3296 0.4900 0.0153; 0.4974 0.7529 0.9983; 0.5038 0.9269 0.2543; 0.5100 0.7548 0.5123; 0.4996 0.9194 0.7513; 0.8329 0.2528 0.9918; 0.6713 0.1600 0.2560; 0.6752 0.9964 0.5014; 0.8330 0.2490 0.5073; 0.6676 0.1622 0.7415; 0.8411 0.4191 0.7528; 0.6662 0.5007 0.9997; 0.8447 0.7506 0.9954; 0.8414 0.9198 0.2549; 0.6771 0.5003 0.5134; 0.8352 0.7489 0.5084; 0.6763 0.6727 0.7537; 0.8410 0.9145 0.7463", "Y": "0.3306 0.0059 0.4926; 0.5075 0.3982 0.7526; 0.3273 0.6724 0.2384; 0.3295 0.4890 0.4798; 0.3254 0.6709 0.7507; 0.6698 0.0033 0.9955; 0.8474 0.4125 0.2502; 0.6698 0.6753 0.2496", "N": "0.9973 0.0044 0.1855; 0.1566 0.2464 0.1831; 0.9930 0.1632 0.4374; 0.1279 0.4059 0.4261; 0.9971 0.0055 0.6867; 0.1622 0.2443 0.6883; 0.9974 0.1653 0.9354; 0.1671 0.4113 0.9414; 0.0296 0.5191 0.1768; 0.1466 0.7710 0.1837; 0.9957 0.6631 0.4388; 0.1405 0.9133 0.4294; 0.0048 0.5012 0.6962; 0.1376 0.7659 0.6847; 0.0047 0.6661 0.9343; 0.1647 0.9187 0.9424; 0.3304 0.0066 0.1990; 0.5059 0.2372 0.1912; 0.3276 0.1994 0.4264; 0.5343 0.4048 0.4388; 0.3253 0.9933 0.7078; 0.4942 0.2132 0.6722; 0.3326 0.1677 0.9431; 0.4957 0.4176 0.9647; 0.3367 0.4699 0.2072; 0.5001 0.7798 0.1752; 0.3319 0.6913 0.4666; 0.5221 0.9099 0.4383; 0.3176 0.4835 0.6915; 0.5216 0.7606 0.6949; 0.3274 0.6603 0.9785; 0.4789 0.9099 0.9330; 0.6730 0.9986 0.2110; 0.8308 0.2273 0.1767; 0.6735 0.1617 0.4433; 0.8340 0.4147 0.4667; 0.6727 0.9968 0.6965; 0.8324 0.2512 0.6936; 0.6612 0.1936 0.9232; 0.8395 0.4209 0.9455; 0.6552 0.4908 0.1804; 0.8550 0.7642 0.1797; 0.6694 0.6640 0.4652; 0.8350 0.9115 0.4442; 0.6867 0.5107 0.6988; 0.8367 0.7517 0.6930; 0.6694 0.6701 0.9464; 0.8566 0.9081 0.9291"}}, "run_times": ["one phase's search with PET-MAD, and its r²SCAN+rVV10 relaxations in our DFT code (96 atoms): 133 s on 4 vCPUs (AMD EPYC).", "one phase's search with PET-MAD, and its r²SCAN+rVV10 relaxations in our DFT code (96 atoms): 184 s on 8 vCPUs (AMD EPYC).", "one phase's r²SCAN+rVV10 relaxations in our DFT code as a clamped film, with starts and steps from PET-MAD (96 atoms): 305 s on 8 vCPUs (Intel Xeon).", "r²SCAN+rVV10 relaxations and responses to fields and strains, for 1 phase, in our DFT code (96 atoms): 538 s on 16 vCPUs (AMD EPYC).", "the phases relaxed again in r²SCAN, in our DFT code, with steps from PET-MAD (96 atoms): 178 s on 8 vCPUs (Intel Xeon).", "r²SCAN relaxations and responses to fields and strains, for 1 phase, in our DFT code (96 atoms): 420 s on 16 vCPUs (AMD EPYC).", "the phases relaxed again in PBEsol, in our DFT code, with steps from PET-MAD (96 atoms): 48 s on 8 vCPUs (AMD EPYC).", "PBEsol relaxations and responses to fields and strains, for 1 phase, in our DFT code (96 atoms): 727 s on 16 vCPUs (Intel Xeon).", "the phases relaxed again in LDA, in our DFT code, with steps from PET-MAD (96 atoms): 41 s on 8 vCPUs (AMD EPYC).", "LDA relaxations and responses to fields and strains, for 1 phase, in our DFT code (96 atoms): 189 s on 16 vCPUs (AMD EPYC).", "HSE06 single points in our DFT code, with a search for lower electronic states (96 atoms): 219 s on 16 vCPUs (Intel Xeon)."]}